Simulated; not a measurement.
{"formula": "Nb2O2(SO4)3", "space_group": "Pna2_1", "property": "Bader charges", "method": {"name": "r²SCAN, with Bader's analysis of the density", "program": "our DFT code", "known_error": "In our tests on over 100 crystals, our DFT code's and VASP's mean charges of an element differed by 0.01 e in the median, and by about 0.3 e at most, in perchlorates, where our DFT code's match a calculation with all the electrons."}, "notes": ["Sites are numbered by element in the order of the structure's list, and are given only where an element's atoms differ by 0.05 e or more.", "A Bader charge is not an oxidation state: in a salt it's usually smaller, and in an alloy it also counts how the atoms share the space.", "Our own script averages the atoms' charges, and gives any maximum of the density on a bond between two like atoms of a non-metal or metalloid to those atoms.", "The remaining notes are on the crystal's structure and ground state.", "In a wide-gap oxide of Ti, V, Nb, Ta, Mo or W, the gap in r²SCAN is typically 0 to 15% below the measured edge of absorption, by our tests."], "values": {"mean_charges_e": {"Nb": 2.84, "S": 4.13, "O": -1.29}, "charges_of_unlike_sites_e": {"S1": 4.17, "S2": 4.07, "S3": 4.13, "O1": -1.37, "O2": -1.38, "O3": -1.32, "O4": -1.42, "O5": -0.82, "O6": -1.41, "O7": -0.8, "O8": -1.36, "O9": -1.37, "O10": -1.38, "O11": -1.38, "O12": -1.35, "O13": -1.36, "O14": -1.33}, "mean_basin_volumes_Å3": {"Nb": 9.8, "S": 3.4, "O": 16.2}}, "structure": {"cell": {"a": 9.964, "b": 11.889, "c": 8.686}, "sites": [["Nb", "4a", 0.0646, 0.1242, 0], ["Nb", "4a", 0.1193, 0.6205, 0.0459], ["S", "4a", 0.0542, 0.1392, 0.4323], ["S", "4a", 0.1675, 0.496, 0.6546], ["S", "4a", 0.2413, 0.3562, 0.1101], ["O", "4a", 0.0074, 0.0389, 0.5185], ["O", "4a", 0.0386, 0.7667, 0.9661], ["O", "4a", 0.0533, 0.4615, 0.5463], ["O", "4a", 0.0581, 0.1161, 0.2694], ["O", "4a", 0.0691, 0.1312, 0.8069], ["O", "4a", 0.1141, 0.5739, 0.7689], ["O", "4a", 0.1234, 0.6497, 0.2348], ["O", "4a", 0.1282, 0.8218, 0.5386], ["O", "4a", 0.137, 0.281, 0.0421], ["O", "4a", 0.1869, 0.1733, 0.4917], ["O", "4a", 0.2121, 0.4693, 0.0445], ["O", "4a", 0.2368, 0.3996, 0.7109], ["O", "4a", 0.2425, 0.3546, 0.2736], ["O", "4a", 0.2459, 0.0627, 0.0427]], "relaxed_in": "r²SCAN", "starting_structure": "a measured one from the Crystallography Open Database"}, "ground_state": {"method": "r²SCAN", "program": "our DFT code", "energy_above_hull_meV_per_atom": 0, "magnetic_order": "none"}, "run_times": {"this_property": ["Our DFT code, r²SCAN single point with Bader charges (76 atoms, 54 k-points): 1.9 min on 16 vCPUs (AMD EPYC)."]}}